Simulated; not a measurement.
{"property": "hyperfine couplings of a paramagnetic defect, as ESR and ENDOR would see them", "host": "monoclinic HfO₂", "formula": "HfO2", "defect": "a vacancy of O", "symbol": "v_O", "charge": -1, "spin_S": "1/2", "lies_on": "site 1 of O's 2 kinds (4 Hf at a mean 2.20 Å in the crystal)", "method": "Every coupling is calculated by DFT, and not measured, in the plane-wave PAW program VASP 6.6.1 (a patched build), with the tensors as in Szász, Hornos, Marsman and Gali (Phys. Rev. B 88, 075202). Each is under its method's name: the screened hybrid HSE06; DD-PBE0, an unscreened hybrid with a share of 1/ε∞ = 0.22 of exact exchange (with ε∞ from r²SCAN in our DFT code); the meta-GGA r²SCAN; or the GGA PBEsol. With less exact exchange a trapped carrier tends to spread further. The cell has 144 sites, on r²SCAN's lattice from our DFT code, with the Γ point alone, a cutoff of 400 eV and the PAW files Hf_sv and O. The starting structure and the spin came from an earlier search over sites, shapes and spins, in r²SCAN and HSE06 in our DFT code. HSE06 relaxed it at that spin, aiming at forces under 0.05 eV/Å. Each method was then made self-consistent at that one structure and spin, from HSE06's orbitals. The contact term includes VASP's perturbative term for the core's polarisation at O, which VASP finds with a GGA's potential in every method. It leaves out the frozen core's polarisation at Hf. No quadrupole coupling is given for Hf, as the field gradient there depends too much on the PAW file or on spin–orbit coupling. The calculation is scalar-relativistic, with no spin–orbit coupling, and so has no g shift and no orbital term. It has no vibrations either. Nuclear spins, moments and abundances are from EasySpin's table, after Stone (IAEA INDC(NDS)-0658 and 0650).", "lab_check": "Couplings of a host's own d metal, or of a guest like it, with spin in its d shell are hardly checked, and may be as poor as those of other transition metals. For transition-metal guests' own nuclei, the method missed its check against 28 measured couplings: HSE06's median error in a coupling's size was 39%, with 8 within 30%. DD-PBE0's was 39%, r²SCAN's 51% and PBEsol's 48%. Even the 16 d³ and d⁵ ions of V to Fe, which have little orbital moment, were all too small in size in HSE06, by 30 to 57%. The 5 d⁷ and d⁸ ions of Co, Ni and Cu, whose orbital term is left out, were all too large, by 15 to 216%. For nuclei other than transition-metal guests' own, the method passed its check against 73 measured couplings of 45 centres: HSE06's median error in a coupling's size was 7%, with 65 within 30%. DD-PBE0's was 7%, r²SCAN's 10% and PBEsol's 19%. HSE06's median error in 16 measured quadrupole couplings' sizes was 8%, and 58 of 71 centres had the point group of their source's model. Signs weren't checked, and many of the measured values were read from abstracts or from others' tables. Another 8 measured centres have no finished calculation.", "known_error": "In tests in HSE06 on a few centres, the largest coupling of the atom with the most spin changed by up to 7% in a cell twice as large (5 centres, in SiC, AlN, Si₃N₄ and HfO₂), by up to 3% with a higher cutoff and finer grids (9 centres), and by under 1% when relaxed further (10). In the first two of those tests, weaker couplings changed by up to 11% and 6%. All of those were at the Γ point. For five more centres in smaller cells of InGaZnO₄, In₂O₃ and ZnO, three of them at a mean-value point, the higher cutoff and finer grids changed none by over 4%. In narrower gaps the spin reaches further, and the errors are larger: for Se⁺ in Si, in PBEsol, 512 sites on a mesh changed the nearest Si's coupling by about 20%, and a weaker one by over a factor of two. Each PAW file was tested on a few small radicals or free ions, against all-electron X2C in PySCF in the same functional, with the coupling's operator by our own code. Each isotope below has VASP's error in a for the worst test with s-like spin, and for the worst with pure p or d spin, whose a comes from polarisation alone, where there was such a test. Those errors are percentages of the all-electron HSE06 value, and a positive one lies on the side away from zero. With p or d spin, much of r²SCAN's and PBEsol's difference from HSE06 in a is this error in the core's treatment, so b and the atoms' spins compare the functionals more fairly. The field gradients weren't tested in that way. Quadrupole couplings of B, Zn, Ga, Ge and In may be somewhat off. Searching 61 defects again, with three times the random moves, found a lower state at 7 of their 183 stable charges (4%).", "definitions": "Couplings are for H = S·A·I, with the state's whole spin S, and include the sign of the isotope's magnetic moment. The isotropic part a is the contact term. The axial part b is half of the dipolar principal value of largest size, so an axial tensor has a + 2b along its axis and a − b across it. At g = 2, 28.0 MHz splits a line by 1 mT. Vzz is the electric field gradient's principal value of largest size, and η is |Vxx − Vyy|/|Vzz|. In the methods other than HSE06, b and Vzz are from the principal values whose axes lie nearest to HSE06's. An atom's spin is the net spin, in electrons, of all the space that is nearer to it than to any other atom, so a vacancy's is shared among its neighbours. The parts by angular momentum are those within its PAW sphere, which misses much of a diffuse orbital and can take in some of a neighbour's. Places are in Å from the defect's middle. They and the axes are in the Cartesian frame of the primitive cell below. A small v is a vacancy.", "notes": ["Spin lies in the d shell of Hf. Except in high-spin d⁵ and octahedral d³, the missing orbital term can change its couplings by up to a factor of three, or even their sign."], "structure_in_HSE06": {"in_words": "A 4-fold site of O is empty.", "atoms_as_element_x_y_z_spin": ["Hf -0.58 1.42 -1.36 0.20", "Hf 1.51 -1.03 -0.93 0.25", "Hf 1.14 1.05 1.57 0.10", "Hf -1.08 -1.54 1.19 0.08", "O 2.29 -0.50 0.95 0.03", "O -0.42 -0.06 2.56 0.00", "O 0.45 2.55 0.24 0.06", "O 0.42 -0.08 -2.60 0.03", "O 0.48 -2.68 0.23 0.02", "O -2.36 0.37 -1.69 0.01", "O -1.84 -2.22 -0.68 0.02", "O -2.80 -0.46 0.92 0.01"]}, "spin_on_all_atoms_by_element": {"HSE06": {"Hf": 0.7, "O": 0.3}, "DD-PBE0": {"Hf": 0.69, "O": 0.3}, "r²SCAN": {"Hf": 0.7, "O": 0.3}, "PBEsol": {"Hf": 0.69, "O": 0.31}}, "isotopes": {"¹⁷⁷Hf": {"I": "7/2", "γ/2π_MHz/T": 1.728, "Q_barn": 3.37, "natural_abundance_percent": 18.6, "tests_on_radicals": {"with pure d spin": "none", "with s-like spin": {"all_electron_a_in_HSE06_MHz": 511, "VASP's_error_percent": {"HSE06": 10, "r²SCAN": 10, "PBEsol": 12}}, "VASP's_error_in_b_in_HSE06_percent": -7}}, "¹⁷O": {"I": "5/2", "γ/2π_MHz/T": -5.774, "Q_barn": -0.0256, "natural_abundance_percent": 0.038, "tests_on_radicals": {"with s-like spin": {"all_electron_a_in_HSE06_MHz": -275, "VASP's_error_percent": {"HSE06": 3, "r²SCAN": 15, "PBEsol": 6}}, "with pure p spin": {"all_electron_a_in_HSE06_MHz": -58.8, "VASP's_error_percent": {"HSE06": 5, "r²SCAN": 69, "PBEsol": 19}}, "VASP's_error_in_b_in_HSE06_percent": 2}}}, "about_the_shells": "No symmetry was imposed on the runs. The approximate point group has those of the crystal's operations that keep the nearby atoms within 0.07 Å (0.2 Å in a flexible network, if its bonds match), and the main spins and their couplings within 15%, in HSE06 or on a mesh if one was run. Spins and tensors are averaged over it, since the supercell and its k-point often have less symmetry than the defect. Where they split like nuclei by more than that, the group found is too low. A shell is the nuclei of one element that lie about as far from the defect's middle and whose principal values match within about 5% of the largest, by symmetry or by chance. Its values are their mean, and its place, neighbours and axis are those of one of them. Only the defect's own atoms, those with the most spin and the most strongly coupled are given, and none that lies nearly as close to the defect's image in the next cell. The values are for one frozen structure, whose spin can be gathered on fewer atoms than ESR finds. A real centre that hops or tunnels between like distortions shows their average, and one on another of the host's sites may differ.", "approximate_point_group": "C1", "shells": [{"nucleus": "¹⁷⁷Hf", "count": 1, "place_Å": "-1.08 -1.54 1.19", "from_the_nearest_atom_with_the_most_spin_Å": 3.39, "neighbours": "6 O at 2.05 to 2.25 Å", "spin_on_each_atom": {"HSE06": 0.077, "DD-PBE0": 0.075, "r²SCAN": 0.079, "PBEsol": 0.058}, "spin_in_its_sphere_in_HSE06": {"s": 0.002, "p": 0.003, "d": 0.041}, "isotropic_a_MHz": {"HSE06": 49.2, "DD-PBE0": 47.9, "r²SCAN": 52.6, "PBEsol": 35.0}, "axial_b_MHz": {"HSE06": 4.45, "DD-PBE0": 4.43, "r²SCAN": 4.3, "PBEsol": 3.63}, "principal_values_in_HSE06_MHz": [58.1, 45.6, 43.9], "axis_of_b_in_HSE06": "0.34 0.80 -0.50"}, {"nucleus": "¹⁷⁷Hf", "count": 1, "place_Å": "-0.58 1.42 -1.36", "from_the_nearest_atom_with_the_most_spin_Å": 3.26, "neighbours": "6 O at 2.09 to 2.21 Å", "spin_on_each_atom": {"HSE06": 0.202, "DD-PBE0": 0.201, "r²SCAN": 0.195, "PBEsol": 0.186}, "spin_in_its_sphere_in_HSE06": {"s": 0.001, "p": 0.003, "d": 0.141}, "isotropic_a_MHz": {"HSE06": -17.6, "DD-PBE0": -16.5, "r²SCAN": -20.7}, "axial_b_MHz": {"HSE06": 7.4, "DD-PBE0": 7.49, "r²SCAN": 6.71, "PBEsol": 6.96}, "principal_values_in_HSE06_MHz": [-26.0, -24.0, -2.81], "axis_of_b_in_HSE06": "0.97 -0.20 0.13"}, {"nucleus": "¹⁷⁷Hf", "count": 1, "role": "the one with the most spin in HSE06", "place_Å": "1.51 -1.03 -0.93", "neighbours": "6 O at 2.08 to 2.26 Å", "spin_on_each_atom": {"HSE06": 0.248, "DD-PBE0": 0.245, "r²SCAN": 0.237, "PBEsol": 0.216}, "spin_in_its_sphere_in_HSE06": {"s": 0.001, "p": 0.003, "d": 0.179}, "isotropic_a_MHz": {"HSE06": -11.6, "DD-PBE0": -10.8, "r²SCAN": -13.0}, "axial_b_MHz": {"HSE06": 6.63, "DD-PBE0": 6.74, "r²SCAN": 5.77, "PBEsol": 6.29}, "principal_values_in_HSE06_MHz": [-22.1, -14.4, 1.63], "axis_of_b_in_HSE06": "-0.07 0.99 0.14"}, {"nucleus": "¹⁷⁷Hf", "count": 1, "place_Å": "-1.10 3.63 1.20", "from_the_nearest_atom_with_the_most_spin_Å": 5.75, "neighbours": "7 O at 2.04 to 2.26 Å", "spin_on_each_atom": {"HSE06": 0.012, "DD-PBE0": 0.013, "r²SCAN": 0.015, "PBEsol": 0.019}, "spin_in_its_sphere_in_HSE06": {"s": 0.001, "d": 0.011}, "isotropic_a_MHz": {"HSE06": 19.7, "DD-PBE0": 20.0, "r²SCAN": 18.5, "PBEsol": 21.5}, "axial_b_MHz": {"HSE06": -0.5, "DD-PBE0": -0.51, "r²SCAN": -0.5, "PBEsol": -0.65}, "principal_values_in_HSE06_MHz": [20.3, 20.0, 18.7], "axis_of_b_in_HSE06": "0.50 0.04 0.87"}, {"nucleus": "¹⁷O", "count": 1, "place_Å": "0.45 2.55 0.24", "from_the_nearest_atom_with_the_most_spin_Å": 3.91, "neighbours": "4 Hf at 2.12 to 2.24 Å", "spin_on_each_atom": {"HSE06": 0.056, "DD-PBE0": 0.056, "r²SCAN": 0.055, "PBEsol": 0.054}, "spin_in_its_sphere_in_HSE06": {"s": 0.001, "p": 0.013}, "isotropic_a_MHz": {"HSE06": -4.35, "DD-PBE0": -4.26, "r²SCAN": -7.76, "PBEsol": -2.1}, "core's_part_of_a_in_HSE06_MHz": 2.5, "axial_b_MHz": {"HSE06": -4.0, "DD-PBE0": -4.04, "r²SCAN": -3.99, "PBEsol": -3.76}, "principal_values_in_HSE06_MHz": [-12.4, -0.51, -0.2], "axis_of_b_in_HSE06": "0.76 -0.35 -0.54", "quadrupole_coupling_eQVzz/h_MHz": {"HSE06": -1.46, "DD-PBE0": -1.46, "r²SCAN": -1.43, "PBEsol": -1.38}, "η_in_HSE06": 0.11}, {"nucleus": "¹⁷⁷Hf", "count": 1, "place_Å": "1.14 1.05 1.57", "from_the_nearest_atom_with_the_most_spin_Å": 3.27, "neighbours": "6 O at 2.02 to 2.29 Å", "spin_on_each_atom": {"HSE06": 0.102, "DD-PBE0": 0.104, "r²SCAN": 0.098, "PBEsol": 0.107}, "spin_in_its_sphere_in_HSE06": {"s": 0.001, "p": 0.001, "d": 0.073}, "isotropic_a_MHz": {"HSE06": -4.31, "DD-PBE0": -3.0, "r²SCAN": -8.9}, "axial_b_MHz": {"HSE06": 3.47, "DD-PBE0": 3.56, "r²SCAN": 3.14, "PBEsol": 3.51}, "principal_values_in_HSE06_MHz": [-10.4, -5.17, 2.64], "axis_of_b_in_HSE06": "-0.35 -0.02 0.94"}, {"nucleus": "¹⁷O", "count": 1, "place_Å": "2.82 0.36 -1.76", "from_the_nearest_atom_with_the_most_spin_Å": 2.08, "neighbours": "3 Hf at 2.02 to 2.10 Å", "spin_on_each_atom": {"HSE06": 0.05, "DD-PBE0": 0.05, "r²SCAN": 0.048, "PBEsol": 0.045}, "spin_in_its_sphere_in_HSE06": {"p": 0.01}, "isotropic_a_MHz": {"HSE06": -3.65, "DD-PBE0": -3.63, "r²SCAN": -6.62, "PBEsol": -1.6}, "core's_part_of_a_in_HSE06_MHz": 1.92, "axial_b_MHz": {"HSE06": -3.03, "DD-PBE0": -3.04, "r²SCAN": -3.06, "PBEsol": -2.53}, "principal_values_in_HSE06_MHz": [-9.72, -0.74, -0.49], "axis_of_b_in_HSE06": "-0.57 0.71 0.41", "quadrupole_coupling_eQVzz/h_MHz": {"HSE06": 1.04, "DD-PBE0": 1.0, "r²SCAN": 0.81, "PBEsol": 0.68}, "η_in_HSE06": 0.5}, {"nucleus": "¹⁷O", "count": 1, "place_Å": "-2.25 -3.08 1.91", "from_the_nearest_atom_with_the_most_spin_Å": 5.14, "neighbours": "3 Hf at 2.04 to 2.12 Å", "spin_on_each_atom": {"HSE06": 0.005, "DD-PBE0": 0.005, "r²SCAN": 0.006, "PBEsol": 0.005}, "spin_in_its_sphere_in_HSE06": {"s": 0.001, "p": 0.002}, "isotropic_a_MHz": {"HSE06": -7.25, "DD-PBE0": -7.09, "r²SCAN": -7.74, "PBEsol": -5.46}, "core's_part_of_a_in_HSE06_MHz": 0.31, "axial_b_MHz": {"HSE06": -0.64, "DD-PBE0": -0.64, "r²SCAN": -0.69, "PBEsol": -0.58}, "principal_values_in_HSE06_MHz": [-8.53, -6.63, -6.58], "axis_of_b_in_HSE06": "0.45 0.89 -0.03", "quadrupole_coupling_eQVzz/h_MHz": {"HSE06": -0.91, "DD-PBE0": -0.88, "r²SCAN": -0.79, "PBEsol": -0.79}, "η_in_HSE06": 0.78}], "agreement_between_methods": {"about": "Each is against HSE06. The overlap is 1 − Σ|s − s′|/Σ(|s| + |s′|) over all atoms, and is 1 where their spins are the same. The counts and the mean are over the shells above that have a principal value of 5 MHz or more in HSE06, and the mean is of the changes' sizes, in the principal value whose axis lies nearest to that of HSE06's largest. DD-PBE0 has nearly HSE06's share of exact exchange in this host, so their agreement is little test.", "DD-PBE0": {"overlap_of_the_atoms'_spins": 0.99, "shells_with_the_same_sign_of_a": "8 of 8", "same_strongest_shell": true, "mean_change_in_the_largest_principal_value_percent": 3}, "r²SCAN": {"overlap_of_the_atoms'_spins": 0.97, "shells_with_the_same_sign_of_a": "8 of 8", "same_strongest_shell": true, "mean_change_in_the_largest_principal_value_percent": 16}, "PBEsol": {"overlap_of_the_atoms'_spins": 0.92, "shells_with_the_same_sign_of_a": "7 of 8", "same_strongest_shell": true, "mean_change_in_the_largest_principal_value_percent": 35}}, "host_crystal": {"space_group": "P2_1/c", "primitive_cell_Å": ["5.1136 0.0000 -0.0068", "0.0000 5.1816 0.0000", "-0.8647 0.0000 5.2237"], "supercell_matrix": [[-1, 2, -1], [1, 2, 1], [2, -1, -1]], "nearest_image_Å": 12.4}, "run_times": ["a rough start in PBEsol or PBEsol+U, an HSE06 relaxation, and the couplings in HSE06 and then in the three other methods, in VASP (143 atoms): 7,879 s on 16 vCPUs (Intel Xeon)."]}